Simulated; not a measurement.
{"material": "amorphous Ta₆₀La₂₉Si₆Hf₅ oxide", "family": "amorphous high-κ oxides", "design": {"base": "Ta", "second": "Si", "second_percent": 6, "third": "Hf", "third_percent": 5, "fourth": "La", "fourth_percent": 29, "nitrogen": 0}, "nominal_atomic_percent": {"Hf": 1.58, "La": 9.19, "O": 68.3, "Si": 1.9, "Ta": 19.02}, "method": "One cell of this glass, which learned potentials quenched from the melt and DFT then relaxed. One cell's values scatter about the glass's. Springs kept the hot anions from pairing. So fast a quench leaves more disorder than a real glass has, and the composition may really crystallise or unmix. VASP then calculated the cells in r²SCAN+rVV10 at one k-point, without spin. A cell counts as relaxed if no force is over 0.15 eV/Å. A learned potential proposes how the ions follow a strain or a field, and directions in which it slides are pinned. That can leave one cell's modulus a fifth too high. The moduli are Voigt's averages, an upper bound. Neighbours are counted within 1.32 times the cation's usual distance to its three nearest anions, and their means are over the cations. The mean bond length averages each kind of bond's median. The formation energy is from the elements' crystals and molecules, whose runs had their own cutoff and k-meshes, with no correction. The electrons' responses are plain r²SCAN's. The spectrum is of independent electrons on a finer mesh, with the empty bands raised by HSE06's shift. Tauc's line is fitted where α is 30,000 to 200,000 per cm, and no gap is given where it ends well below the cells' lowest transitions. The index is at 633 nm, from ε∞ in a finite field, with that spectrum's dispersion.", "check_against_measurements": {"summary": "Against measurements on dense films and bulk glasses of oxides and oxynitrides, this method's mean error, and its root-mean-square error in a change, were: density 1% low and 5% (45 cases); Young's modulus 18% low and 21% (29 cases); index 1% high and 3% (34 cases); dielectric constant κ 3% low and 37% (76 cases); Tauc gap 13% low and 23% (31 cases, and 1 with no value). Over amorphous materials of all sorts, they were 1% high and 2% for 50 bond lengths, and 1% high and 13% for 53 coordination numbers. No formation energy or thermal conductivity was compared.", "properties": {"density": {"bar": "met", "least_change_taken_as_resolved": "12%"}, "Young's modulus": {"bar": "missed, with an error in a change of 21% (23% among films), against a bar of 11% and 64% for predicting no change", "least_change_taken_as_resolved": "26%"}, "refractive index": {"bar": "missed, with an error in a change of 4.1% among films, against a bar of 3.5% and 19% for predicting no change", "least_change_taken_as_resolved": "7%"}, "dielectric constant κ": {"bar": "missed, with an error in a change of 37% (45% among films), against a bar of 15% and 90% for predicting no change", "least_change_taken_as_resolved": "57%"}, "Tauc gap": {"bar": "missed, with an error in a change of 23%, against a bar of 9% and 39% for predicting no change", "least_change_taken_as_resolved": "26%"}, "mean bond length": {"bar": "missed, with an error in a change of 2.7% among films, against a bar of 2% and 22% for predicting no change", "least_change_taken_as_resolved": "4%"}, "mean coordination number": {"bar": "missed, with an error in a change of 13% (15% among films), against a bar of 10% and 69% for predicting no change", "least_change_taken_as_resolved": "17%"}}}, "atoms_in_the_cell": {"Hf": 2, "La": 9, "O": 69, "Si": 2, "Ta": 19}, "density_g_per_cm3": 7.165, "youngs_modulus_gpa": 93.224, "mean_coordination": 6.125, "mean_bond_length_angstrom": 2.159, "formation_energy_ev_per_atom": -3.28, "static_dielectric_constant": 18.995, "refractive_index": 2.043, "tauc_gap_ev": 4.948, "bulk_modulus_gpa": 68.857, "shear_modulus_gpa": 36.577, "electronic_dielectric_constant": 4.03, "hse06_gap_between_levels_at_gamma_ev": 4.358, "failures": [], "structure_from_the_learned_potential": {"cubic_cell_side_angstrom": 11.373, "positions_angstrom": {"Hf": [[9.541, 0.883, 2.361], [1.765, 5.664, 2.141]], "La": [[10.07, 8.23, 9.184], [4.158, 3.511, 4.032], [0.92, 1.619, 5.51], [1.59, 1.766, 2.018], [9.26, 4.658, 6.943], [8.578, 8.335, 1.871], [4.183, 11.052, 3.872], [4.945, 7.505, 1.15], [4.093, 1.407, 9.741]], "O": [[1.663, 0.303, 11.129], [5.174, 1.32, 2.383], [4.858, 10.687, 8.035], [0.099, 3.432, 6.971], [1.01, 10.724, 6.525], [3.974, 8.777, 2.893], [10.928, 0.984, 9.041], [3.836, 9.276, 10.512], [7.496, 0.641, 7.09], [5.042, 7.104, 9.879], [2.306, 2.733, 11.182], [6.386, 4.211, 2.617], [8.996, 4.118, 11.097], [8.322, 0.484, 3.853], [6.001, 7.941, 7.487], [4.235, 4.116, 10.042], [3.057, 9.429, 5.279], [10.233, 5.786, 8.868], [10.862, 8.245, 6.712], [3.497, 6.136, 3.181], [2.64, 3.714, 6.001], [10.848, 1.68, 0.534], [6.681, 8.87, 0.575], [10.435, 10.323, 2.109], [7.274, 9.535, 3.23], [5.31, 2.08, 8.069], [10.17, 0.708, 6.319], [6.284, 2.853, 0.118], [4.831, 7.243, 5.34], [11.291, 9.354, 4.471], [2.44, 3.87, 2.396], [3.613, 0.438, 6.243], [2.716, 1.65, 3.988], [5.513, 1.981, 5.229], [7.062, 5.433, 8.267], [2.193, 2.418, 8.53], [1.249, 7.61, 3.126], [9.985, 6.851, 11.305], [8.188, 2.405, 1.739], [7.957, 11.312, 1.187], [6.775, 9.449, 9.329], [6.164, 10.761, 5.228], [3.144, 5.839, 0.469], [1.909, 6.996, 5.496], [11.083, 1.565, 3.427], [10.92, 5.748, 5.756], [7.668, 6.323, 5.711], [1.384, 9.118, 0.817], [2.046, 5.345, 8.91], [2.433, 10.983, 8.878], [8.957, 4.575, 4.316], [6.688, 6.903, 2.893], [8.942, 2.746, 8.144], [5.798, 4.868, 5.101], [3.351, 8.617, 7.824], [8.707, 5.405, 2.075], [9.993, 7.015, 3.637], [9.684, 10.203, 7.976], [0.308, 3.668, 9.951], [6.523, 5.437, 11.272], [4.638, 5.438, 7.721], [5.793, 0.213, 11.173], [11.356, 4.908, 2.869], [8.229, 0.442, 9.778], [0.86, 8.82, 9.52], [0.788, 5.346, 0.287], [9.139, 9.424, 10.997], [1.868, 10.823, 2.887], [8.731, 9.828, 5.4]], "Si": [[7.585, 10.511, 4.447], [9.906, 5.412, 3.252]], "Ta": [[6.537, 1.289, 1.171], [10.436, 5.209, 10.623], [0.091, 7.348, 5.113], [7.179, 5.454, 3.908], [2.804, 10.305, 7.07], [7.52, 10.3, 10.819], [5.559, 5.383, 9.456], [2.011, 9.839, 10.481], [3.346, 7.69, 4.36], [0.492, 1.776, 10.366], [7.494, 4.158, 0.948], [1.749, 3.935, 7.581], [5.0, 8.9, 8.796], [0.697, 9.496, 2.587], [10.392, 10.166, 6.22], [5.945, 6.288, 6.604], [5.66, 0.887, 6.674], [9.055, 0.928, 8.136], [2.365, 4.583, 10.623]]}}, "structure_relaxed_by_dft": {"cubic_cell_side_angstrom": 11.288, "positions_angstrom": {"Hf": [[9.426, 0.905, 2.438], [1.698, 5.767, 2.023]], "La": [[9.807, 8.201, 9.1], [4.19, 3.502, 3.771], [1.17, 1.78, 5.793], [1.445, 1.745, 2.082], [9.492, 4.68, 6.836], [8.496, 8.276, 1.854], [4.146, 10.958, 3.857], [4.906, 7.443, 1.143], [4.095, 1.365, 9.592]], "O": [[1.268, 0.021, 11.193], [4.98, 1.329, 2.286], [4.797, 10.581, 7.95], [0.531, 3.926, 6.985], [1.007, 10.604, 6.579], [3.94, 8.629, 2.957], [10.905, 1.131, 8.865], [3.805, 9.174, 10.474], [7.502, 0.681, 6.923], [4.982, 6.984, 9.825], [2.251, 2.321, 10.851], [6.286, 4.22, 2.603], [8.98, 4.089, 11.056], [8.091, 0.535, 3.857], [5.895, 7.714, 7.49], [4.165, 3.936, 10.158], [3.055, 9.326, 5.311], [10.203, 5.798, 8.833], [10.564, 8.032, 6.598], [3.344, 5.946, 3.256], [2.841, 4.015, 5.603], [10.545, 1.563, 0.66], [6.634, 8.823, 0.468], [10.336, 10.237, 2.162], [7.079, 9.516, 3.157], [5.413, 2.092, 7.981], [10.168, 0.761, 6.192], [6.311, 2.847, 0.09], [4.743, 7.037, 5.392], [0.015, 9.305, 4.479], [2.309, 3.874, 1.663], [3.531, 0.465, 6.212], [2.613, 1.735, 3.983], [5.404, 1.89, 5.08], [6.864, 5.226, 8.271], [2.572, 2.551, 7.968], [1.273, 7.563, 3.213], [9.65, 6.853, 11.25], [8.076, 2.423, 1.841], [7.898, 11.278, 1.159], [6.807, 9.398, 9.162], [6.064, 10.575, 5.279], [3.177, 5.904, 0.482], [1.836, 6.973, 5.647], [10.961, 1.559, 3.505], [10.925, 5.506, 4.98], [7.602, 6.204, 5.76], [1.367, 8.795, 0.851], [2.09, 5.222, 9.111], [2.374, 10.905, 8.914], [8.876, 4.448, 4.329], [6.646, 6.882, 2.93], [8.977, 2.826, 7.927], [5.764, 4.723, 5.095], [3.32, 8.507, 7.859], [8.615, 5.351, 2.196], [9.917, 7.069, 3.517], [9.629, 10.207, 7.894], [0.32, 3.611, 10.357], [6.45, 5.417, 11.261], [4.398, 5.187, 7.718], [5.765, 0.227, 11.048], [11.221, 4.853, 2.54], [8.172, 0.544, 9.649], [0.737, 8.691, 9.423], [0.809, 5.734, 0.156], [9.117, 9.478, 10.906], [1.919, 10.733, 2.778], [8.7, 9.769, 5.278]], "Si": [[7.459, 10.417, 4.415], [9.992, 5.371, 3.454]], "Ta": [[6.455, 1.317, 1.173], [10.383, 5.282, 10.61], [0.097, 7.357, 5.041], [7.17, 5.406, 3.903], [2.816, 10.193, 7.079], [7.457, 10.285, 10.71], [5.461, 5.219, 9.558], [1.918, 9.649, 10.412], [3.298, 7.552, 4.407], [0.355, 1.641, 10.449], [7.538, 4.159, 1.01], [2.352, 4.267, 7.391], [4.998, 8.761, 8.787], [0.706, 9.421, 2.534], [10.344, 10.168, 6.139], [5.861, 6.013, 6.629], [5.629, 0.878, 6.584], [9.007, 0.986, 8.023], [2.303, 4.394, 10.783]]}}, "run_times": ["melt and quench on the learned potential PET-MAD-S 1.6 (with VASP's single points, to correct its pressure), 6 runs (98 to 104 atoms): 6,032 to 8,514 s each on 4 vCPUs (AMD EPYC, Intel Xeon).", "r²SCAN+rVV10 relaxation in VASP, 6 runs (98 to 104 atoms): 497 to 9,189 s each on 16 vCPUs (AMD EPYC, Intel Xeon).", "r²SCAN response to a field in VASP, 4 runs (98 to 101 atoms): 1,964 to 4,275 s each on 16 vCPUs (AMD EPYC, Intel Xeon).", "r²SCAN+rVV10 force constants in VASP, 4 runs (98 to 101 atoms): 1,014 to 1,514 s each on 16 vCPUs (AMD EPYC, Intel Xeon).", "r²SCAN+rVV10 elastic constants in VASP, 6 runs (98 to 104 atoms): 1,031 to 2,067 s each on 16 vCPUs (AMD EPYC, Intel Xeon).", "HSE06 levels in VASP, 4 runs (98 to 101 atoms): 303 to 575 s each on 16 vCPUs (AMD EPYC, Intel Xeon).", "r²SCAN optical spectrum in VASP, 4 runs (98 to 101 atoms): 569 to 954 s each on 16 vCPUs (AMD EPYC, Intel Xeon)."]}